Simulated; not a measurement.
{"formula": "Cs2AgCeCl6", "space_group": "Fm-3m", "property": "relaxed structure and formation energy", "method": {"name": "r²SCAN+U (U = 1 eV on Ce)", "program": "dft", "known_error": "On oxides and halides of Ce and uranium in our tests, it missed measured formation enthalpies by 0.04 eV per atom on average."}, "notes": ["A learned potential took the relaxation's first steps, and DFT finished it. No distortion of lower symmetry was looked for, except any that an order of spins or orbitals brings, so the crystal may be unstable against one.", "The hull is built from a list of measured and predicted phases of these elements, in the same method. Most of those were relaxed by a learned potential and then loosely by DFT, which in a few left the potential's cell as it was.", "The energies of the metals with a U, and of O₂, F₂ and Cl₂, each have a shift that is fitted to measured formation enthalpies.", "The formation energy is relative to bcc Cs, fcc Ag, Ce's fitted energy and Cl₂'s fitted energy.", "Our list of phases has no other structure of this formula, so none was compared.", "The relaxed crystal is itself among the listed phases, one from the Materials Project.", "The electrons with a U may settle in several states, and this is the lowest that a search found in this cell. The moment on Ce is the spin alone, without the orbital moment, which opposes the spin and is usually larger.", "In our tests on UO₂, CeO₂ and CeF₃, the gap in r²SCAN+U was about 1 to 3 eV too narrow (against the measured gaps in Chen and Kaltsoyannis, J. Phys. Chem. C 126, 11426, 2022; Lukens et al., Chemical Science, 2023; and Itoh et al., Journal of Luminescence, 2009).", "r²SCAN+U can choose the wrong magnetic order, or give one to a crystal that really has none."], "caution": "Some of these results are doubtful; see the notes after them.", "structure": {"cell": {"a": 10.932}, "sites": [["Cs", "8c", 0.25, 0.25, 0.25], ["Ag", "4a", 0, 0, 0], ["Ce", "4b", 0.5, 0.5, 0.5], ["Cl", "24e", 0.249, 0, 0]], "relaxed_in": "r²SCAN+U (U = 1 eV on Ce)", "before_relaxation": {"source": "a calculated one from the Materials Project", "space_group": "Fm-3m", "cell": {"a": 11.053}, "sites": [["Cs", "8c", 0.25, 0.25, 0.25], ["Ag", "4a", 0, 0, 0], ["Ce", "4b", 0.5, 0.5, 0.5], ["Cl", "24e", 0.251, 0, 0]]}}, "values": {"formation_energy_eV_per_atom": -2.157, "energy_above_hull_meV_per_atom": 4, "band_gap_eV": 2.09, "gap_is_direct": true, "least_direct_gap_eV": 2.09, "density_g_per_cm3": 3.69, "volume_Å3_per_atom": 32.66, "magnetic_order": "ferromagnetic", "kind_of_order_is_decided_in_this_method": false, "net_moment_μB_per_formula_unit": 1.0, "dimensions_of_bonding": 3, "is_polar": false, "nearest_neighbours_Å": {"Ag–Cl": 2.72, "Ce–Cl": 2.74, "Cs–Cl": 3.86}, "neighbours": {"Cs": "12 Cl at 3.86 Å [CsCl₁₂ cuboctahedron]", "Ag": "6 Cl at 2.72 Å [AgCl₆ octahedron]", "Ce": "6 Cl at 2.74 Å [CeCl₆ octahedron]", "Cl": "1 Ag at 2.72 Å, 1 Ce at 2.74 Å and 4 Cs at 3.86 Å"}, "lowest_mixture_of_other_formulas": [{"formula": "Cs2CeCl5", "space_group": "Pnma", "share_of_atoms": 0.8, "formation_energy_eV_per_atom": -2.544, "structure_is_by_analogy": true}, {"formula": "AgCl", "space_group": "Fm-3m", "share_of_atoms": 0.2, "formation_energy_eV_per_atom": -0.63, "structure_is_from": "the Materials Project"}], "energy_above_that_mixture_meV_per_atom": 4}, "notes_on_the_results": {"notes": ["Another state ties with parallel spins, which are shown by convention.", "Through its 6 Cl, Ag shares corners with 6 Ce. Through its 6 Cl, Ce shares corners with 6 Ag. That count leaves out Cs.", "The magnetic order is undecided, since the lowest states are too close to rank with confidence. The spins lie 7.7 Å or more apart and hardly couple, so they would be paramagnetic at all but the lowest temperatures.", "Occupations of the f shells' natural orbitals, out of 1 for each spin, with U = 1 eV on Ce: Ce, majority 1.00, 0.04 × 3, 0.01 × 3 and minority 0.02 × 3, 0.01 × 3, 0.00.", "The band gap is direct, at L. Both edges of the gap belong to the majority spin. The valence bands are as high at W, to within 0.01 eV."]}, "run_times": {"relaxation_and_ground_state": ["r²SCAN+U single point, 12 runs: from 7 s (10 atoms, 3×3×3 k-mesh, light settings) to 46 s (10 atoms, 3×3×3 k-mesh, spin-polarised) on 4 vCPUs, summing to 4.3 min.", "r²SCAN+U single point (20 atoms, 64 k-points, spin-polarised): 35 s on 16 vCPUs (Intel Xeon).", "r²SCAN+U search for the lowest filling of the orbitals, 2 runs (10 atoms, 2×2×2 k-mesh, spin-polarised, light settings): 7 to 10 s each on 4 vCPUs.", "r²SCAN+U relaxation (10 atoms, 3×3×3 k-mesh, spin-polarised, 5 steps): 41 s on 4 vCPUs (Intel Xeon).", "r²SCAN+U single point with band energies, 2 runs (10 atoms, 128 k-points, spin-polarised): 27 s (bands at 20 k-points) and 33 s (bands at 13 k-points) on 4 vCPUs.", "Together these used 35 vCPU-minutes."]}}